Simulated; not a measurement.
{"formula": "In7GaP8", "space_group": "F-43m", "property": "point defect", "of": {"defect": "In vacancy", "site": ["In", "4a", 0, 0, 0]}, "method": {"name": "r²SCAN+rVV10 supercell at one k-point, searched from several starting structures in PBEsol, corrected for its size, and set against HSE06's band edges", "program": "VASP 6.6.1, with our DFT code for the band edges and the permittivity, and pydefect 0.10.1 for the correction", "known_error": "This sort of defect wasn't checked systematically, but donors' levels deeper than 0.1 eV were 0.4 eV from measured ones on average, and anion vacancies' 0.6 eV; formation energies were 0.5 eV off for Schottky and Frenkel pairs, nearly all in halides, and a like calculation of neutral oxygen vacancies was 0.8 eV off."}, "caution": "Some of these results are doubtful; see the notes after them.", "values": {"host_band_gap_eV": 1.41, "stable_charges": [1, -3], "further_charges_may_be_stable": true, "transition_levels": [{"charges": "+1/-3", "above_valence_band_eV": 1.16, "below_conduction_band_eV": 0.25}], "formation_energy_with_fermi_level_at_valence_band_top_eV": {"+1": 1.37, "0": 2.71, "-1": 3.92, "-2": 5.19, "-3": 6.0}, "formation_energy_with_fermi_level_in_mid_gap_eV": 2.08, "growth_for_these_energies": {"favours_the_defect": "most", "chemical_potentials_from_elements_at_0_K_eV": {"In": -0.7}, "in_equilibrium_with": ["the phases into which the crystal would decompose, in its place", "elemental P", "solid InP from the Materials Project"]}, "opposite_growth": {"chemical_potentials_from_elements_at_0_K_eV": {"In": 0.0}, "in_equilibrium_with": ["the phases into which the crystal would decompose, in its place", "elemental In"], "adds_to_formation_energy_eV": 0.71}, "capture_of_a_carrier": {"charge_before": -3, "captures": "hole", "zero_phonon_line_eV": 0.81, "relaxation_energy_eV": null, "mean_phonon_energy_meV": null, "huang_rhys_factor": null, "classical_barrier_to_nonradiative_capture_eV": null, "emission_peak_if_radiative_eV": null, "emission_width_at_300_K_eV": null}}, "structure": {"cell": {"a": 11.661}, "sites": [["In", "4a", 0, 0, 0], ["In", "24g", 0.0004, 0.25, 0.25], ["Ga", "4b", 0.5, 0.5, 0.5], ["P", "16e", 0.3804, 0.3804, 0.3804], ["P", "16e", 0.875, 0.875, 0.875]], "relaxed_in": "r²SCAN+rVV10", "starting_structure": "an ordered model of a disordered alloy, made by putting other elements into a structure from the Materials Project or the Crystallography Open Database and relaxing it with the learned potential PET-OMat"}, "ground_state": {"method": "r²SCAN+rVV10", "program": "our DFT code", "energy_above_hull_meV_per_atom": 14, "magnetic_order": "none"}, "notes_on_the_results": {"notes": ["Charges from +1 to −3 were calculated, in a supercell of 64 atoms whose images lie 11.7 Å apart. There, at one mean-value k-point, away from Γ, VASP relaxed 26 defect structures with PBEsol, and then, with r²SCAN+rVV10, the best at each charge that the defect held. A relaxation stops, often at its first step in the second functional, once it is predicted to gain under 4 meV more in the first or 8 meV in the second, and that gain is counted. One that runs out of steps may have up to 50 meV left. The size correction (after Kumagai and Oba) uses a static permittivity of 12.5. Of two sites it is on the one that is lowest at a charge of −3, by 0.17 eV in PBEsol. Its other charges were started only there, and on another site its levels may differ.", "Aligned by the mean electrostatic potential, HSE06's valence-band top lies 0.23 eV below r²SCAN+rVV10's, and its conduction-band bottom 0.16 eV above r²SCAN+rVV10's, whose gap is 1.02 eV with the supercell's settings. Unless it is said below, a deep level stays put while those edges move, so its depth changes by that edge's shift.", "The level (+1/−3) takes more than one electron at once (negative U), and there the charge 0 lies 0.18 eV higher, −1 lies 0.24 eV higher and −2 lies 0.35 eV higher.", "At a charge of −3, its 4 nearest P (at first 2.52 Å away) move about 0.35 Å inwards. At a charge of +1, one P atom nearby moves 2.6 Å, into the empty site, and then has 3 P at 2.25 Å.", "At a charge of −1 it or the atoms near it can rearrange, but the best such structure that was found misses being stable by 0.24 eV where it comes nearest: one P atom nearby moves 2.1 Å, into the empty site, and then has 2 P at 2.26 Å.", "These energies put the crystal 14 meV per atom above its competing phases of other formulas, which is within the functional's error, so it is taken as level with them, which narrows the chemical potentials' range or fixes them.", "At a charge of −3 the defect can capture a hole from the valence-band top, which frees 0.81 eV. The energy that the atoms then give to phonons is uncertain, since before they move the captured carrier may lie partly in a band, so it isn't given, and nor is what follows from it. Any error in HSE06's gap passes into these energies. This capture is at the level (−2/−3), 0.81 eV above the valence-band top and 0.60 eV below the conduction-band bottom. That isn't among the levels above, since the state at a charge of −2 misses being stable by 0.35 eV where it comes nearest. In that state, with one unpaired electron and 39% of the atoms' spin on one P, its 4 nearest P (at first 2.52 Å away) move by 0.2 to 0.5 Å inwards.", "At a charge of −1 or above, the vacancy's holes can bond the anions around it in many ways. So further starting structures brought those anions together, or moved one towards the empty site. The most promising new structures, if any, were also relaxed in r²SCAN+rVV10, and count where it finds them clearly lower. A still lower one isn't ruled out. That near the conduction-band bottom, and at so high a charge, (+1/−3) may not lie in the gap at all, given the error of the correction for the cell's size.", "The size correction reaches 1.7 eV, so the energy at a charge of −3 is less sure. No charge more positive than +1 was calculated, though one was stable low in the gap for most such vacancies that we took further, so a level may be missing. At a charge of +1 it has in effect become P on In's site beside a vacancy of P. No barrier to that change was calculated, so a plain vacancy may persist, with other levels. Only the nearest neighbours are listed, so longer bonds may be left out.", "The remaining notes are on the crystal's structure and ground state.", "At its size, the gap in r²SCAN+rVV10 is typically 20 to 40% too narrow, by our tests, and can be under half the real one."]}, "run_times": {"this_property": ["Our DFT code, r²SCAN single point, 2 runs (16 atoms): 5 s (3×3×3 k-mesh) and 8 s (5×5×5 k-mesh) on 4 vCPUs (AMD EPYC).", "Our DFT code, r²SCAN single point with band energies, 3 runs (16 atoms): from 6 s (3×3×3 k-mesh, bands at 2 k-points) to 12 s (3×3×3 k-mesh, bands at 22 k-points) on 4 vCPUs (AMD EPYC), summing to 28 s.", "Our DFT code, HSE06 single point (16 atoms, 4×4×4 k-mesh): 46 s on 16 vCPUs (AMD EPYC).", "Our DFT code, r²SCAN DFPT Γ-point phonons, permittivity and Born charges with their ground state (16 atoms, 4×4×4 k-mesh, 6×6×6 k-mesh for the density and further k-points of its own for the field's response): 83 s on 16 vCPUs (AMD EPYC).", "pydefect, finite-size charge corrections, 29 runs: 2 to 4 s each on 4 vCPUs, summing to 74 s.", "Its runs, timed or not, include those on the perfect crystal, and any on an element, but not those behind its hull of competing phases."]}}